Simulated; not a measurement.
{"formula": "ZnNi2Se3", "space_group": "P-3m1", "property": "relaxed structure and formation energy", "method": {"name": "r²SCAN", "program": "dft", "known_error": "On compounds other than oxides and halides in our tests, it missed measured formation enthalpies by 0.06 eV per atom and volumes by 1.6% on average. Its competing phases and elements may have used any of our builds. Put on one zero, their energies agreed within 0.13 meV per atom in nine of ten, but about one magnetic run in fifty ended in another state."}, "notes": ["The hull is built from a list of measured and predicted phases of these elements, in the same method. Most of those were relaxed by a learned potential and then loosely by DFT, which in a few left the potential's cell as it was.", "In our tests the cohesive energies of 22 transition metals missed by 0.4 eV per atom on average, and a compound carries its elements' errors in proportion.", "The states at the Fermi level are averaged over about 0.1 eV.", "A label such as Ni1 counts that element's sites, in the structure's order.", "Our list of phases has no other structure of this formula, so none was compared."], "values": {"formation_energy_eV_per_atom": -0.321, "energy_above_hull_meV_per_atom": 194, "cohesive_energy_eV_per_atom": 3.38, "band_gap_eV": 0.0, "states_at_fermi_level_per_eV_per_atom": 0.17, "unenhanced_sommerfeld_coefficient_mJ_per_K2_per_mol_of_atoms": 0.4, "density_g_per_cm3": 6.65, "volume_Å3_per_atom": 17.47, "magnetic_order": "none", "dimensions_of_bonding": 3, "is_polar": false, "nearest_neighbours_Å": {"Ni–Se": 2.31, "Zn–Ni": 2.64}, "neighbours": {"Zn": "3 Ni at 2.64 Å and 3 Se at 2.81 Å", "Ni1": "6 Se at 2.43 Å [NiSe₆ octahedron, angles 82 to 98°]", "Ni2": "4 Se at 2.31 Å and 2 Zn at 2.64 Å", "Se": "3 Ni (2 at 2.31 and 1 at 2.43 Å) and 1 Zn at 2.81 Å"}, "shortest_distances_of_other_pairs_Å": {"Ni–Ni": 3.5}, "lowest_mixture_of_other_formulas": [{"formula": "NiSe", "space_group": "P6_3/mmc", "share_of_atoms": 0.667, "formation_energy_eV_per_atom": -0.348, "structure_is_from": "the Materials Project"}, {"formula": "ZnSe", "space_group": "F-43m", "share_of_atoms": 0.333, "formation_energy_eV_per_atom": -0.851, "structure_is_from": "the Materials Project"}], "energy_above_that_mixture_meV_per_atom": 194}, "structure": {"cell": {"a": 6.998, "c": 4.944}, "sites": [["Zn", "2d", "1/3", "2/3", 0.3425], ["Ni", "1a", 0, 0, 0], ["Ni", "3e", 0.5, 0, 0], ["Se", "6i", 0.1746, 0.8254, 0.7578]], "relaxed_in": "r²SCAN", "before_relaxation": {"source": "a guess, made by putting other elements into a structure that a learned potential had relaxed, and scaling its cell", "space_group": "P-3m1", "cell": {"a": 6.914, "c": 5.265}, "sites": [["Zn", "2d", "1/3", "2/3", 0.3551], ["Ni", "1a", 0, 0, 0], ["Ni", "3e", 0.5, 0, 0], ["Se", "6i", 0.1721, 0.8279, 0.7829]]}}, "notes_on_the_results": {"notes": ["DFT reaches this structure both by itself and after a learned potential has taken the relaxation's first steps. No distortion of lower symmetry was looked for, except any that an order of spins or orbitals brings, so the crystal may be unstable against one.", "Through its 3 Se, Zn shares edges with 3 Ni, and corners with 3 Ni. Through its 6 Se, Ni1 shares edges with 6 Ni, and corners with 6 Zn. Through its 4 Se, Ni2 shares edges with 2 Zn and 2 Ni, and corners with 4 Ni (Ni–Se–Ni 99°).", "The formation energy is relative to hcp Zn, ferromagnetic fcc Ni and trigonal Se.", "No lower state came from starting with parallel or opposed spins.", "Its electrons could fill whole bands, but these overlap the next by at least 0.74 eV."]}, "run_times": {"relaxation_and_ground_state": ["The learned potential PET-OMat, first guess at the structure, which DFT may not use (12 atoms): 14 s on 4 vCPUs (AMD EPYC).", "r²SCAN single point, 11 runs (12 atoms): from 11 s (180 k-points, light settings) to 29 s (175 k-points, spin-polarised, light settings) on 4 vCPUs (AMD EPYC), summing to 3.5 min.", "r²SCAN single point, 8 runs (spin-polarised): from 10 s (12 atoms, 175 k-points, light settings) to 80 s (24 atoms, 240 k-points) on 16 vCPUs (AMD EPYC), summing to 4.0 min.", "r²SCAN relaxation (12 atoms, 243 k-points, 5 steps): 10 s on 16 vCPUs (AMD EPYC).", "r²SCAN relaxation (12 atoms, 80 k-points, 5 steps): 16 s on 4 vCPUs (AMD EPYC).", "r²SCAN single point with band energies (12 atoms, 243 k-points, bands at 142 k-points): 14 s on 16 vCPUs (AMD EPYC).", "Together these used 87 vCPU-minutes."]}}